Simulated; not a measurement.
{"formula": "BeZnSn2As4", "space_group": "I-42m", "property": "piezoelectric response", "method": {"name": "r²SCAN, from the Berry phases and stresses of strained cells, the Born charges and the vibrations at Γ, at 0 K", "program": "dft", "known_error": "In our tests of r²SCAN on three crystals like wurtzite, d₃₃ was 2 to 20% from the measured one, and a soft crystal's coefficients, or those whose electrons' and atoms' parts largely cancel, can be much further off."}, "notes": ["The coefficients are the independent ones of one domain, in Voigt's notation, with x along a and y in the plane of a and b. e is for a held strain, and d for a free crystal. Both change sign in the inverted crystal.", "The values leave out spin–orbit coupling.", "The remaining notes are on the crystal's structure and ground state.", "With spin–orbit coupling a gap in r²SCAN is usually too narrow, so it needn't be nearer the real one than the gap without."], "caution": "Some of these results are doubtful; see the notes after them.", "structure": {"cell": {"a": 5.781, "c": 11.359}, "sites": [["Be", "2a", 0, 0, 0], ["Zn", "2b", 0, 0, 0.5], ["Sn", "4d", 0, 0.5, 0.25], ["As", "8i", 0.2364, 0.2364, 0.1066]], "relaxed_in": "r²SCAN", "starting_structure": "a calculated one from the Alexandria database"}, "values": {"largest_longitudinal_e_C_per_m2": 0.07, "largest_longitudinal_d_pC_per_N": 0.7, "largest_shear_d_pC_per_N": 1.4, "size_of_hydrostatic_d_pC_per_N": 0.0, "largest_longitudinal_g_mV_m_per_N": 5.2, "largest_thickness_coupling_k2_percent": 0.0, "largest_shear_thickness_coupling_k2_percent": 0.1, "largest_clamped_film_e31f_C_per_m2": 0.07, "largest_harvesting_figure_GPa": 0.04, "e_C_per_m2": {"e14": -0.07, "e36": -0.03}, "d_pC_per_N": {"d14": -1.4, "d36": -0.7}, "elastic_constants_GPa": {"C11": 106, "C12": 46.4, "C13": 47.6, "C33": 100, "C44": 51.9, "C66": 51.4}}, "ground_state": {"method": "r²SCAN", "program": "dft", "energy_above_hull_meV_per_atom": 4, "magnetic_order": "none"}, "notes_on_the_results": {"notes": ["The longitudinal e is largest in size along (x, y, z) = (0.58, 0.58, 0.58), at −0.07 C/m². Of that, −0.69 comes from the electrons with the atoms held, and +0.62 from the atoms' shifts.", "A plate's most nearly longitudinal thickness vibration has a coupling k² of under 0.1%, however the plate is cut. A shear thickness vibration's k² is up to 0.1%, with the normal along the lattice's [110]. Its motion is along (x, y, z) = (0.00, 0.00, 1.00), with an e of 0.07 C/m² in size and a stiffness at zero field of 51.9 GPa. The static permittivity along that normal is 14.7.", "In a film that its substrate holds in the plane, the transverse coefficient e₃₁,f, which is the charge on its faces for a stretch in the plane, is up to 0.07 C/m² in size, with the film's normal along a. With that normal, e₃₁,f is −0.07 C/m² for a stretch along (x, y, z) = (0.00, 0.71, 0.71), against +0.07 for one across that. Of the −0.07, −0.63 comes from the electrons with the atoms held, and +0.56 from the atoms' shifts, to which the vibration at 226 cm⁻¹ (64% As and 33% Sn, by kinetic energy) gives +0.40. The harvesting figure e₃₁,f²/ε is under 0.1 GPa.", "In size, the largest longitudinal d is 0.7 pC/N, along (x, y, z) = (0.58, 0.58, 0.58). The largest voltage coefficient g of a plate with electrodes on its faces, which is d over the free crystal's permittivity, both along its normal, is 5.2 mV m/N, along (x, y, z) = (0.58, 0.58, 0.58). The largest shear coefficient of any cut is 1.4 pC/N in size, with the field along a, and the shear in the plane normal to the field. The crystal isn't polar, so an equal pressure on all sides gives no polarisation.", "No total e here reaches 0.1 C/m², and two programs' values can differ by 0.02 C/m², so e and the figures that follow from it are rough.", "The remaining notes are on the crystal's structure and ground state.", "In r²SCAN, a gap as narrow as this crystal's is often half the real one, or less."]}, "run_times": {"this_property": ["r²SCAN DFPT Γ-point phonons, permittivity and Born charges with their ground state (8 atoms, 200 k-points, further k-points of its own for the field's response): 1.7 min on 16 vCPUs (AMD EPYC).", "r²SCAN single point with Berry-phase polarisation, 3 runs (8 atoms, 8×8×8 k-mesh): 78 s to 1.8 min each on 4 vCPUs (AMD EPYC), summing to 4.6 min.", "r²SCAN single point with Berry-phase polarisation, 2 runs (8 atoms, 8×8×8 k-mesh): 51 to 56 s each on 16 vCPUs (AMD EPYC).", "Together these used 74 vCPU-minutes."]}}